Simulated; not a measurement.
{"formula": "Mn5O9F", "space_group": "P1", "property": "lattice thermal conductivity", "of": {"temperature_K": 600}, "method": {"name": "the phonons' Boltzmann equation with three-phonon, four-phonon and isotope scattering but none by spins, and wave-like tunnelling between branches, on forces from r²SCAN+U+rVV10", "program": "The DFT code, phono3py 4.13 and FourPhonon 1.3, with our own scripts for the force constants", "known_error": "In our test of r²SCAN+rVV10 near 300 K on 14 crystals of layers or chains, and none of molecules, it was typically a factor of 1.4 from the measured value, and mostly too high. None of those was a metal or a magnet, or held hydrogen."}, "notes": ["The conductivity is a mean over directions, for the perfect lattice as it is at 0 K, whether or not that survives to this temperature.", "The force constants were fitted to the forces in 296 randomly displaced supercells, with Born charges found by perturbation theory with PBEsol+U, on the crystal as relaxed in that, with a U of 3.9 eV on Mn.", "Across weak bonds the value is the least sure: in three layered crystals, other random supercells moved it by 11 to 24%, and the ratio of the best direction to the worst by up to 37%.", "The forces are those of the ferromagnetic state that was calculated, at 0 K. Heat that the spins carry is left out, and so is their scattering of phonons. That scattering would lower the lattice's part, above all where the spins are disordered. In our test at 300 K, MnF₂, MnO and MnTe, and NiO and Fe₂O₃ with a U, came out at 0.7 to 1.4 times their measured conductivities, but Cr₂O₃ at 3.4 times.", "The strongest bonds set the cubic forces' share, which says little of a loosely held atom.", "The carriers' medians are weighted by the heat that each mode carries, and that of the free path needn't be the product of the other two. These medians follow whichever modes still carry the heat, so more scattering can raise them.", "The carriers' speed along a direction is only its part that way, and the figures that name no direction are of the mean.", "Branches are counted from the lowest at each wavevector.", "The phonons' mesh has 567 wavevectors, and a listed mode's share of the heat is that of all its equivalent wavevectors together. The modes nearest Γ also stand for the longer waves that the mesh misses, so their shares, and those of the lowest frequencies, depend on the mesh.", "Tunnelling between branches is in the conductivity, and is left out of the shares of the heat and of the medians.", "The crystal is taken as perfectly ordered, and any mixing of its elements on one kind of site, as in a solid solution, would usually lower the conductivity, and greatly if their masses differ widely.", "An element's sites are numbered in the order in which the structure lists them.", "The heat capacity and the diffusivity too are the vibrations' alone.", "Wavevectors q are in the reciprocal axes of the conventional cell.", "The remaining notes are on the crystal's structure and ground state.", "In our tests on oxides, the gap in r²SCAN with a U missed measured ones by 0.5 eV on average, and was about as often too wide as too narrow.", "r²SCAN+U+rVV10 can choose the wrong magnetic order, or give one to a crystal that really has none."], "caution": "The crystal's structure or ground state is in some doubt; see the notes after the results.", "structure": {"cell": {"a": 4.676, "b": 5.007, "c": 7.682, "alpha": 71.97, "beta": 70.06, "gamma": 79.68}, "sites": [["Mn", "1a", 0, 0, 0], ["Mn", "1a", 0.0001, 0.415, 0.2083], ["Mn", "1a", 0.978, 0.7953, 0.4211], ["Mn", "1a", 0.9912, 0.1969, 0.6113], ["Mn", "1a", 0.9964, 0.5902, 0.8116], ["O", "1a", 0.2009, 0.8408, 0.5757], ["O", "1a", 0.2033, 0.4463, 0.3755], ["O", "1a", 0.2137, 0.243, 0.767], ["O", "1a", 0.216, 0.655, 0.9678], ["O", "1a", 0.7642, 0.5153, 0.6809], ["O", "1a", 0.7825, 0.942, 0.8567], ["O", "1a", 0.7891, 0.1598, 0.4416], ["O", "1a", 0.7928, 0.3446, 0.0533], ["O", "1a", 0.7916, 0.7558, 0.2417], ["F", "1a", 0.2488, 0.0773, 0.1399]], "relaxed_in": "r²SCAN+U+rVV10 (U = 1.7 eV on Mn)", "starting_structure": "a calculated one from the Materials Project"}, "values": {"conductivity_W_per_m_K": 16, "conductivity_by_axis_W_per_m_K": {"a": 4.2, "b": 24, "c": 23}, "principal_conductivities_W_per_m_K": [1.5, 20, 25], "isotopically_pure_conductivity_W_per_m_K": 16, "conductivity_in_100_nm_grains_W_per_m_K": 11, "conductivity_by_axis_within_one_100_nm_grain_W_per_m_K": {"a": 3.0, "b": 17, "c": 16}, "frequency_below_which_heat_is_carried_in_100_nm_grains_cm-1": {"50%": 124, "90%": 262}, "percent_of_heat_by_the_lowest_three_branches_in_100_nm_grains": 51, "lattice_thermal_diffusivity_mm2_per_s": 4.4, "isochoric_heat_capacity_MJ_per_m3_K": 3.52, "heat_carriers": {"median_free_path_nm": 28, "median_speed_km_per_s": 4.9, "median_lifetime_ps": 5.7, "percent_of_heat_capacity_that_carries_half_the_heat": 1.8}, "heat_carriers_along_the_best_direction": {"median_speed_km_per_s": 4.0, "median_lifetime_ps": 5.1, "percent_of_heat_capacity_that_carries_half_the_heat": 1.3}, "heat_carriers_along_the_worst_direction": {"median_speed_km_per_s": 1.7, "median_lifetime_ps": 15, "percent_of_heat_capacity_that_carries_half_the_heat": 0.18}, "frequency_below_which_heat_is_carried_cm-1": {"50%": 96, "90%": 243}, "percent_of_heat_by_frequency_cm-1": {"0 to 50": 17, "50 to 100": 35, "100 to 150": 18, "150 to 200": 12, "200 to 250": 9, "250 to 300": 4, "over 300": 5}, "percent_of_heat_by_branch": {"1": 13, "2": 23, "3": 26, "4": 11, "5": 3, "6": 3, "7 to 45": 22}, "modes_that_carry_the_most_heat": [{"branch": 3, "at": "q = (1/9, 0, 1/9)", "equivalent_wavevectors": 2, "frequency_cm-1": 45, "speed_km_per_s": 7.8, "lifetime_ps": 32, "percent_of_heat": 2.4}, {"branch": 3, "at": "q = (0, 0, 1/7)", "equivalent_wavevectors": 2, "frequency_cm-1": 55, "speed_km_per_s": 8.2, "lifetime_ps": 23, "percent_of_heat": 1.6}, {"branch": 2, "at": "q = (1/9, 0, −2/63)", "equivalent_wavevectors": 2, "frequency_cm-1": 18, "speed_km_per_s": 5.0, "lifetime_ps": 46, "percent_of_heat": 1.4}, {"branch": 3, "at": "q = (0, 1/9, 0)", "equivalent_wavevectors": 2, "frequency_cm-1": 66, "speed_km_per_s": 8.4, "lifetime_ps": 17, "percent_of_heat": 1.4}, {"branch": 3, "at": "q = (1/9, 1/9, 1/9)", "equivalent_wavevectors": 2, "frequency_cm-1": 71, "speed_km_per_s": 8.6, "lifetime_ps": 15, "percent_of_heat": 1.3}, {"branch": 3, "at": "q = (0, 1/9, 1/7)", "equivalent_wavevectors": 2, "frequency_cm-1": 75, "speed_km_per_s": 8.7, "lifetime_ps": 16, "percent_of_heat": 1.3}, {"branch": 2, "at": "q = (1/9, 0, 1/9)", "equivalent_wavevectors": 2, "frequency_cm-1": 29, "speed_km_per_s": 5.4, "lifetime_ps": 33, "percent_of_heat": 1.2}, {"branch": 2, "at": "q = (0, 1/9, 0)", "equivalent_wavevectors": 2, "frequency_cm-1": 43, "speed_km_per_s": 5.5, "lifetime_ps": 26, "percent_of_heat": 0.9}], "heat_capacity_weighted_anharmonic_linewidth_percent_of_frequency": 1.4, "cubic_forces_at_classical_thermal_displacements_percent_of_harmonic": 19, "four_phonon_percent_of_heat_carrying_phonons_scattering": 8, "tunnelling_percent_of_conductivity": 4}, "ground_state": {"method": "r²SCAN+U+rVV10", "program": "dft", "energy_above_hull_meV_per_atom": 124, "magnetic_order": "ferromagnetic", "kind_of_order_is_decided_in_this_method": false}, "notes_on_the_results": {"notes": ["The direction of the lowest principal value lies along the normal to b and c.", "The conductivity would be 9% higher without four-phonon scattering, and 4% lower in the relaxation-time approximation.", "Our own correction for the longest sound waves, which phono3py's mesh samples poorly, gives 9% of the conductivity.", "The grains' walls are taken to scatter every phonon. The conductivity in grains includes 0.71 W/(m K) of tunnelling, which was calculated again with the walls' scattering added to the modes' widths. The values by axis within one grain include tunnelling.", "Tunnelling isn't calculated again for the mean values without four-phonon scattering and with one isotope of each element, but is held at 0.70 W/(m K).", "By the fitted force constants, the lowest optical mode at Γ is 123 cm⁻¹, with 76% of its kinetic energy on Mn (55% on Mn3 and 13% on Mn1) and 22% on O; and the lowest mode of the waves that double the cell, at q = (1/2, 0, 0), is 38 cm⁻¹, with 64% of its kinetic energy on Mn (13% on Mn4 and 13% on Mn1) and 32% on O. Under 40 cm⁻¹ the fit can be off by tens of cm⁻¹, and can hide a weak instability. A mode can be low because its atoms are heavy, so these shares needn't show which atom is held most loosely.", "A separate calculation of its harmonic spectrum, by frozen waves, found no imaginary mode at its own wavevectors.", "The remaining notes are on the crystal's structure and ground state.", "The magnetic order is undecided, since the lowest states are too close to rank with confidence.", "The gap depends on the order: in r²SCAN+U+rVV10 and on the same k-points, another state, with opposed spins and no net moment, has a gap that is 0.28 eV wider."]}, "run_times": {"this_property": ["Drawing of randomly displaced supercells: 4 s on 4 vCPUs (AMD EPYC).", "r²SCAN+U+rVV10 single point, 300 runs (spin-polarised): from 10 s (45 atoms, 12 k-points) to 2.2 min (60 atoms, 16 k-points) on 16 vCPUs, summing to 2.0 h.", "PBEsol+U single point, 4 runs (15 atoms, spin-polarised): from 7 s (40 k-points, light settings) to 13 s (72 k-points) on 4 vCPUs (AMD EPYC), summing to 40 s.", "PBEsol+U single point (15 atoms, 320 k-points, spin-polarised): 19 s on 16 vCPUs (AMD EPYC).", "PBEsol+U search for the lowest filling of the orbitals, 2 runs (15 atoms, 18 k-points, spin-polarised, light settings): 7 to 10 s each on 4 vCPUs (AMD EPYC).", "PBEsol+U relaxation, 3 runs (15 atoms, spin-polarised): from 19 s (216 k-points, 2 steps) to 29 s (120 k-points, 12 steps) on 16 vCPUs, summing to 72 s.", "PBEsol+U single point with band energies, 3 runs (15 atoms, 216 k-points, spin-polarised): from 13 s (bands at 37 k-points) to 29 s (bands at 343 k-points) on 16 vCPUs (AMD EPYC), summing to 57 s.", "PBEsol+U DFPT permittivity and Born charges with their ground state (15 atoms, 216 k-points, further k-points of its own for the field's response, spin-polarised): 72 s on 16 vCPUs (AMD EPYC).", "phono3py and FourPhonon, phonon Boltzmann transport with three-phonon scattering and randomly sampled four-phonon processes, after a fit of force constants to given forces (15 atoms, 567 three-phonon q-points): 24 min on 32 vCPUs (AMD EPYC).", "Together these used 46 vCPU-hours."]}}